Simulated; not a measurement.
{"formula": "FeTe", "space_group": "Cmme", "property": "magnetic ordering temperature, exchange couplings and magnons", "method": {"name": "r²SCAN linear response, with a classical Monte Carlo", "program": "The DFT code and UppASD 6.0.2", "known_error": "On insulators it came within a fifth of the measured ordering temperature for 10 of 16 in our first test, but within a quarter for only 3 of 11 in a second, where it gave 0.5 to 5 times the measured one."}, "notes": ["The spins are turned slightly, with all the electrons free to relax, and the energy is mapped on E = −Σ J e·e over pairs of unit vectors, so a positive J favours parallel spins.", "The response is on a k-mesh of 128 points, with 92 empty bands and a smearing of 0.05 eV.", "The Curie–Weiss temperature is much rougher than an ordering temperature, and can have the wrong sign where couplings compete.", "With the same couplings, quantum spins S would have mean-field and Curie–Weiss temperatures (S + 1)/S times as large as these classical ones.", "For Cr, Mn, Fe and Ni, r²SCAN's couplings are about 1.1 to 1.7 times too strong (judging by Alaei et al., arXiv:2504.15764). Classical spins order too low, which partly hides that in the temperature.", "The values leave out spin–orbit coupling.", "The remaining notes are on the crystal's structure and ground state.", "In square sheets of Fe in tetrahedra, r²SCAN gives moments that are too large, and often a gap. Real crystals with such sheets are mostly metals, with smaller moments or, as in FeSe and LiFeAs, no magnetic order.", "r²SCAN+rVV10 can choose the wrong magnetic order, or give one to a crystal that really has none."], "caution": "Some of these results are doubtful; see the notes after them.", "values": {"neel_temperature_K": null}, "structure": {"cell": {"a": 5.499, "b": 5.883, "c": 6.217}, "sites": [["Fe", "4a", 0.25, 0, 0], ["Te", "4g", 0, 0.25, 0.2675]], "relaxed_in": "r²SCAN+rVV10", "starting_structure": "a calculated one from the Materials Project"}, "measured": ["The measured magnetic order is antiferromagnetic, bicollinear, in a monoclinic phase that forms on cooling, by neutron diffraction, on single crystals of Fe₁.₀₆Te, at low temperature, for the crystal whose published structure has space group P4/nmm (Fobes et al., arXiv:1509.05930, 2015).", "The measured Néel temperature is 67 K, with 2% excess iron, by SQUID magnetometry, on a single crystal, for the crystal whose published structure has space group P4/nmm (Um et al., arXiv:1202.0375, 2012).", "A real order can be non-collinear, or repeat over a longer distance than any of the few arrangements that are calculated."], "ground_state": {"method": "r²SCAN+rVV10", "program": "dft", "energy_above_hull_meV_per_atom": 0, "magnetic_order": "antiferromagnetic"}, "notes_on_the_results": {"notes": ["None of the figures below is given as a value, since r²SCAN gives its sheets of Fe a gap and moments that are probably false, and with those it orders FeTe at ten times its measured temperature.", "In this calculation it is an insulator. That is judged on a k-mesh, between whose points so narrow a gap may close. Its spins are Fe 3.29 μB, with what they induce around them.", "The chief couplings in meV, each with the first atom's number of such neighbours and how their spins lie: Fe–Fe +38.8 (2 at 2.75 Å, parallel), −85.6 (2 at 2.94 Å, opposed), −16.9 (4 at 4.03 Å, opposed), −1.3 (4 at 6.24 Å, opposed), +1.8 (4 at 6.49 Å, parallel), −0.7 (4 at 8.30 Å, opposed).", "All of one atom's couplings add up to: Fe +338 meV. In such a sum each counts as positive where it favours this order. The model fades them out between 7 and 14 Å, and each sum is of the faded ones, though the chief couplings are given whole. In the model, parallel spins lie 250 meV per spin above this order, with the structure held.", "In the model this order is stable against every small turn, so no spiral, canting or other order lies lower.", "In a classical Monte Carlo (UppASD) it orders at 785 K, against 1310 K in mean field. In one direction its order has next to no stiffness, since its layers or chains are hardly coupled or since couplings cancel, and a lone layer or chain of such spins never quite orders. So the Monte Carlo's figure is only an estimate: the temperature at which the order spreads across the finite sample that was simulated, or across one of its layers. Whether and where the real crystal orders would depend on its anisotropy and on quantum fluctuations, which are left out. The Curie–Weiss temperature is −629 K.", "Magnons, by UppASD's linear spin-wave theory without anisotropy: their band is 247 meV wide, and long waves travel at 73 km/s in the fastest direction and 14 in the slowest.", "The remaining notes are on the crystal's structure and ground state.", "The crystal's relaxation began in space group P4/nmm with 4 atoms in the primitive cell, and didn't keep that symmetry.", "Only estimates put some other structures of this formula higher, so one may still be lower. They rest partly on a stored DFT result in the DFT code's r²SCAN, shifted by a fit to the scale of the DFT code's r²SCAN+rVV10, and partly on a structure that a learned potential relaxed, and DFT didn't."]}, "run_times": {"this_property": ["r²SCAN single point (8 atoms, 75 k-points, spin-polarised, light settings): 8 s on 4 vCPUs (AMD EPYC).", "r²SCAN single point with exchange couplings (8 atoms, 128 k-points, spin-polarised): 3.1 min on 16 vCPUs (AMD EPYC).", "UppASD, classical Heisenberg Monte Carlo temperature scan with the model's ground state and spin waves (4 spins and 468 couplings per cell, supercells of some thousands of spins): 34 s on 16 vCPUs (AMD EPYC).", "Together these used 59 vCPU-minutes."]}}